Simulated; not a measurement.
{"material": "amorphous Hf₇₁Al₁₉Zr₁₀ oxide", "nominal_atomic_percent": {"Al": 6.54, "Hf": 24.44, "O": 65.58, "Zr": 3.44}, "how_its_cells_were_made": "The learned potential PET-MAD-S 1.6 cooled 6 melts of about 99 atoms (starting temperature 4000 to 4400 K) at 88 to 97 K/ps, with its pressure corrected to DFT's, to 45% of their starting temperature, and then to 300 K in a few ps. VASP, in r²SCAN+rVV10 without spin, then relaxed each glass's atoms and volume at 0 K. Springs kept the hot anions from pairing. So fast a quench leaves more disorder than a real glass has, and the composition may really crystallise or unmix.", "cells": 6, "density": {"method": "The volume that VASP's r²SCAN+rVV10 gave after the learned potential's quench.", "known_error": "It was 4% from the measured density (root mean square) in 45 oxide glasses and dense films.", "g_per_cm3": 8.08}, "thermal_conductivity": {"method": "Calculated by the harmonic theory of Allen and Feldman, in r²SCAN+rVV10 without spin, by our plane-wave PAW DFT code. That relaxed each cell's atoms again at its volume, to 0.003 eV/Å, and found its force constants by perturbation theory, at 500 eV and Γ. They were interpolated to 4×4×4 wavevectors, with the long-ranged forces of the Born charges. A mode's diffusivity sums its couplings to the others by the heat flux, and we gave that sum's delta function a Gaussian's standard deviation of 1.2 to 1.3 meV, which is four spacings of the lower half of the modes. The modes have Bose–Einstein statistics, and the structure is frozen at every temperature. Anharmonicity, the long free paths of sound waves, any electrons' heat and a film's interfaces are left out.", "known_error": "It usually reads low, and it failed its check on films. For about 55 bulk oxide glasses at room temperature, it gave a median 0.8 of the measured value, and 0.65 to 1.1 for eight in ten. About a quarter of those were measured as diffusivities, which we multiplied by our own heat capacities. For 19 oxide and nitride films the median was 0.8 too, but that range was 0.5 to 1.6, and it predicted the changes between one laboratory's films no better than assuming none. In–Zn and In–Ga–Zn oxides read 0.45 to 0.75, and no oxide of Hf or Zr could be checked. Other temperatures are nearly unchecked, and the cold values can be much lower still, as Si₃N₄'s was at 100 K.", "numerical_tests": "In tests on three to fourteen oxide cells each, other k-points, a higher cutoff or HSE06 moved the value at 300 K by under 2%. Twice the atoms moved Al₂O₃'s by 2%, and SiO₂'s by −1 ± 8%. VASP's force constants, with our own sum, agreed within 3% in two cells.", "at_300_k_w_per_m_k": 0.844, "its_standard_error_over_the_cells": 0.02, "by_cell_at_300_k_w_per_m_k": {"1": 0.835, "2": 0.845, "3": 0.812, "4": 0.917, "5": 0.84, "6": 0.817}, "thermal_diffusivity_at_300_k_mm2_per_s": 0.335, "by_temperature_w_per_m_k": {"100 K": 0.391, "150 K": 0.554, "200 K": 0.681, "250 K": 0.775, "300 K": 0.844, "400 K": 0.932, "500 K": 0.982, "600 K": 1.01}}, "minimum_thermal_conductivity": {"method": "Cahill and Pohl's formula, for comparison, with the speeds of sound from Voigt's averages of VASP's r²SCAN+rVV10 elastic constants. For those a learned potential proposed how the ions follow a strain.", "known_error": "For about 75 oxides and nitrides, the value at 300 K was a median 1.0 times the measured one, and 0.7 to 1.6 for eight in ten. Such cells' Young's moduli average about a fifth under the measured ones, so the speeds are probably a tenth low.", "longitudinal_and_transverse_speeds_km_per_s": [5.16, 2.65], "at_300_k_w_per_m_k": 0.98, "at_high_temperature_w_per_m_k": 1.1}, "thermodynamics": {"method": "Our harmonic sums over the same r²SCAN+rVV10 modes of our DFT code, at constant volume.", "known_error": "They weren't checked against measurements. They leave out anharmonicity, expansion, the glass transition and the configurational entropy.", "heat_capacity_j_per_g_k": {"100 K": 0.125, "150 K": 0.189, "200 K": 0.242, "250 K": 0.282, "300 K": 0.312, "400 K": 0.35, "500 K": 0.372, "600 K": 0.386}, "vibrational_entropy_at_300_k_j_per_k_and_mole_of_atoms": 19.1, "zero_point_energy_mev_per_atom": 71.4}, "vibrations": {"method": "Our sums over the same harmonic r²SCAN+rVV10 modes and Allen–Feldman diffusivities of our DFT code, with the cells pooled. A participation ratio is 1 where all atoms share a mode's energy equally.", "known_error": "They weren't checked against measurements. In four cells of various glasses, VASP's wavenumbers agreed within about 5 cm⁻¹ (root mean square). So small a cell describes the lowest band poorly, and overstates a localised mode's participation ratio.", "columns": ["per cent of the modes", "their mean diffusivity in mm²/s", "per cent of the conductivity at 300 K", "their mean participation ratio at Γ", "per cent of the infrared intensity at Γ, by the Born charges of every cell"], "by_wavenumber_per_cm": {"0 to 50": [1.5, 0.834, 5.1, 0.17, 0.1], "50 to 100": [7.3, 0.471, 13.6, 0.22, 0.7], "100 to 150": [9.3, 0.374, 13.6, 0.24, 1.2], "150 to 200": [8.3, 0.333, 10.5, 0.32, 2.8], "200 to 250": [7.9, 0.287, 8.3, 0.37, 6.4], "250 to 300": [7.0, 0.295, 7.2, 0.39, 10.8], "300 to 350": [6.9, 0.313, 7.1, 0.37, 11.5], "350 to 400": [6.7, 0.316, 6.6, 0.37, 10.9], "400 to 450": [6.9, 0.314, 6.3, 0.35, 11.8], "450 to 500": [6.9, 0.294, 5.4, 0.33, 9.1], "500 to 550": [6.7, 0.291, 4.7, 0.32, 10.3], "550 to 600": [5.6, 0.279, 3.5, 0.3, 7.4], "600 to 650": [4.4, 0.285, 2.5, 0.29, 4.8], "650 to 700": [3.8, 0.299, 2.0, 0.28, 3.3], "700 to 750": [3.7, 0.282, 1.7, 0.27, 2.9], "750 to 800": [3.6, 0.237, 1.2, 0.22, 2.5], "800 to 850": [2.1, 0.156, 0.4, 0.12, 1.6], "850 to 900": [1.1, 0.091, 0.1, 0.06, 1.2], "900 to 950": [0.3, 0.117, 0.0, 0.03, 0.4], "950 to 1000": [0.1, 0.043, 0.0, 0.02, 0.3]}}, "dielectric_response": {"method": "Perturbation theory in r²SCAN+rVV10 by our DFT code, on a shifted 2×2×2 mesh, with the ions' part from the harmonic modes at Γ. One soft mode can dominate that part in a cell, so these are medians over every cell.", "known_error": "These weren't themselves checked against measurements. In 356 oxide cells both constants were a median 2% above those of a method in VASP, whose static constant erred by about 25% against measured oxides. That one was 1.6 to 1.8 times too high for five of nine films with much La or Zr, and only 0.4 to 0.6 of the four highest measured constants, those of Nb₂O₅, SrTa₂O₆, LaLuO₃ and a bismuth borate.", "electronic_dielectric_constant": 4.13, "static_dielectric_constant": 17.2, "mean_born_charges_e": {"Al": 3.0, "Hf": 4.92, "O": -2.4, "Zr": 4.99}}, "run_times": ["r²SCAN+rVV10 relaxation, perturbation theory with a field and Allen–Feldman sums in our DFT code, 6 runs (96 to 102 atoms): 590 to 888 s each on 16 vCPUs (AMD EPYC)."]}